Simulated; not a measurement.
{"formula": "Mg2Ir2Al", "space_group": "Immm", "property": "orbital make-up of the electronic states", "method": {"name": "r²SCAN, with Löwdin's projections of the states", "program": "our DFT code", "known_error": "In our tests on 61 crystals, our DFT code and VASP agreed within 0.05 eV on a centre and 1 point on a share nine times in ten, but another choice of orbitals often changes a share by 10 to 60% of itself, and typically moves a centre by 0.1 eV, or by 0.3 for an early metal's d and 0.7 for a metal's p."}, "notes": ["Our DFT code projects the states on free atoms' orbitals, made orthogonal by Löwdin's method, and our own script averages over energy, so counts and shares are approximate.", "A shell's centre is the mean energy of the middle 80% of its filled states, over all its element's atoms, and its marks are the means around their 10% and 90% points. Its count includes its share of the bonds, so a formally empty shell has one too.", "Energies are from the Fermi level, and states are counted down to −12 eV, or −17 for Al 3p. A shell may have gaps between its marks, so its centre is a mean and needn't be a level. Weight in a distant band can pull a mark far out, and the centre too.", "Densities of states are of both spins, and are converged to about 5%, except beside narrow peaks and in dips. Those at the Fermi level are averaged over about 0.1 eV, so beside a steep edge they take in its tail.", "The rest of the states lies in shells that aren't named, such as most elements' outer s, or in no orbital, as between the atoms. Most metals' empty p shells aren't projected on, so their neighbours' counts and shares take in part of that weight.", "These states are calculated without spin–orbit coupling, which would split Ir 5d."], "values": {"filled_shells": {"Ir 5d": {"electrons_per_atom": 8.5, "centre_eV": -2.52, "lower_mark_eV": -4.4, "upper_mark_eV": -0.9}, "Al 3p": {"electrons_per_atom": 2.4, "centre_eV": -3.71, "lower_mark_eV": -6.1, "upper_mark_eV": -1.2}}, "states_at_the_fermi_level_per_eV_per_atom": 0.34, "mean_states_per_eV_per_atom_in_ranges_from_the_fermi_level": {"−1.5 to 0 eV": 0.64, "−0.3 to 0 eV": 0.48, "0 to 0.3 eV": 0.32, "0 to 1.5 eV": 0.31}, "shares_at_the_fermi_level_percent": {"Ir 5d": 56, "Al 3p": 12, "the rest": 32}, "states_at_the_fermi_level_per_eV_per_atom_of_its_element": {"Ir 5d": 0.48, "Al 3p": 0.21}}, "structure": {"cell": {"a": 3.856, "b": 5.584, "c": 7.8}, "sites": [["Mg", "4i", 0, 0, 0.298], ["Ir", "4g", 0, 0.2702, 0], ["Al", "2b", 0, 0.5, 0.5]], "relaxed_in": "r²SCAN", "starting_structure": "a calculated one from the Alexandria database"}, "ground_state": {"method": "r²SCAN", "program": "our DFT code", "energy_above_hull_meV_per_atom": 115, "magnetic_order": "none"}, "notes_on_the_results": {"notes": ["Within 1.5 eV of the Fermi level the density of states, per eV and atom and averaged over about 0.1 eV, is highest (1.28) at the lower end of that range. Within 1.5 eV of the Fermi level it is lowest (0.26) at +1.45 eV."]}, "run_times": {"this_property": ["Our DFT code, r²SCAN single point with density of states (5 atoms, 11×11×11 k-mesh, 21×21×21 k-mesh for the density of states): 41 s on 16 vCPUs (Intel Xeon)."]}}